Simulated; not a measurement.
{"material": "amorphous SiO₂/largely crystalline HfO₂ with an oxide layer of 50% B and 50% Ca, at 10.9×10¹⁴ cations/cm²", "family": "thinner and thicker dipole layers between amorphous silica and largely crystalline hafnia", "design": {"dopant": "B", "codopant": "Ca", "share": 50, "cations": 12}, "added_cations_1e14_per_cm2": {"B": 5.44, "Ca": 5.44}, "method": "Learned potentials made this structure. NEP89 quenched the two films, and PET-MAD relaxed them, and then, with every mass set to 25 u, melted the middle of the stack at 5000 K, held it at 3200 K for 4.5 ps, cooled it to 1400 K in 9 ps and then to 100 K, and relaxed it. r²SCAN at 500 eV (PAW, Γ point, dipole correction) then relaxed it for up to 12 steps, towards 0.12 eV/Å. Atoms tagged 0 stayed where the potentials put them, and those tagged 2 moved as one body. The undoped stacks' and crystalline oxides' values were calculated beforehand in the DFT code, with the same PAW files. A threshold shift is the vacuum step of a blank, which is the same stack with a layer of HfO₂, less this stack's. The blank's layer has as many cations as this one. What HSE06 adds to the blank is taken from a blank with eight. No cell was tested for whether bonds still join the silica to the hafnia.", "check_against_measurements": "At this dose the method failed its check. With La, Al and Y, mean shifts from the blank were 0.37 V off, where predicting no shift gives 0.29, though the three came out in the measured order. From the stack with no layer, which wasn't the check's zero, they were 0.20 V off. The measured values were interpolated or scaled from other doses, and the other elements and quantities are unchecked at this one. No measured shift was compared for B. No measured shift was compared for Ca.", "limits": "There is no silicon channel, gate metal or fixed charge, and the layer was put at the interface by hand. The potentials have no explicit long-range electrostatics. PET-MAD's energies favour large dipoles more than r²SCAN's do, so it probably exaggerates differences between layers. The slab's free faces can set its gap. The melt's height is fixed by an assumed volume for each oxide, which the added thickness mostly repeats.", "note": "This is one small glass. Its step scatters from glass to glass by 0.6 to 1.2 V, depending on the layer, so only the mean of many is a prediction. A state's shares are as the DFT code divides it among the atoms, and another division would give other shares.", "zero_of_the_shifts": "The blank only adds HfO₂ to HfO₂, which should shift nothing, yet its vacuum step lies 0.41 ± 0.05 V from that of the stack with no layer, for an unknown cause. So the zero of these shifts is unsure by about that much, and those from the blank were mostly more negative than the measured ones.", "threshold_shift_of_all_cells_V": {"mean": -0.853, "standard_error": 0.074, "cells": 128, "mean_from_the_stack_with_no_layer": -0.443}, "r2SCAN": {"vacuum_step_hafnia_less_silica_eV": -0.061, "slab_gap_eV": 3.637, "highest_filled_state_shares": {"O": 0.93, "Si": 0.0, "Hf": 0.06, "Ca": 0.0, "B": 0.0}, "lowest_empty_state_shares": {"O": 0.64, "Si": 0.32, "Hf": 0.0, "Ca": 0.03, "B": 0.01}, "threshold_shift_V": -1.732, "largest_force_left_eV_per_angstrom": 5.898, "dopants": {"B": {"effective_coordination_number": 3.2, "oxygen_bond_angstrom": 1.399, "share_of_its_oxygens_on_Si": 0.39, "share_of_its_oxygens_on_Hf": 0.44}, "Ca": {"effective_coordination_number": 5.05, "oxygen_bond_angstrom": 2.353, "share_of_its_oxygens_on_Si": 0.76, "share_of_its_oxygens_on_Hf": 0.24}}, "Si_O_Si_bridges": 38, "oxygens_on_one_Si": 19, "O_O_bonds": 0}, "structure_from_the_learned_potentials": {"cell_angstrom": [10.5, 10.5, 30.0], "elements": "O O O O O O Si Si Si O O O Si O Si Si Si Si O O O O O Si O O O Si O O Si O O O Si O O O Si O O Si O O O O O Si Si O Si O O O O O Si O O Si O Si O Si Si Si O O Si O O O O Hf Hf O Hf Hf O O Hf O O O Hf O O O O O O O Hf O Hf O O O O O Hf Hf O O O Hf Hf Hf O Hf O Hf O O O Hf O Hf O O O O O Hf O O O O O Hf O O Hf O Hf O O O Hf O O Hf Hf O Ca O B O O B B Ca O O O B Ca Ca O B O O O B O Ca O Ca O O O", "tags": "110011000000110100011000011101011011011011000001000010111000010101010111122221121222212121222121212221222112111121121212212111122212111111112212111111111111111111111111111", "positions_angstrom": [[1.996, 7.469, 13.809], [2.073, 9.322, 16.086], [2.245, 6.961, 6.168], [9.739, 0.756, 5.381], [0.277, 1.424, 11.016], [6.979, 0.484, 12.637], [4.377, 3.445, 6.949], [8.325, 4.834, 6.73], [2.793, 5.748, 7.096], [3.972, 4.904, 6.317], [1.731, 2.239, 9.019], [9.006, 8.667, 5.709], [7.36, 1.817, 13.554], [10.436, 8.03, 15.324], [6.05, 4.673, 8.957], [7.677, 9.783, 11.702], [5.438, 9.182, 6.785], [8.047, 7.608, 6.506], [8.058, 1.578, 7.152], [0.668, 6.219, 12.254], [3.717, 7.845, 10.678], [2.16, 9.079, 7.918], [0.265, 2.458, 6.958], [9.608, 6.411, 8.74], [4.755, 3.789, 8.509], [6.912, 4.13, 10.242], [3.713, 0.657, 13.224], [0.266, 10.318, 11.401], [3.973, 8.956, 6.11], [6.891, 5.878, 12.288], [6.451, 1.424, 7.03], [7.241, 10.131, 10.17], [1.333, 1.898, 14.132], [10.213, 9.863, 7.588], [10.321, 5.195, 11.358], [0.739, 4.039, 10.69], [1.187, 9.284, 5.511], [5.627, 6.176, 9.467], [2.718, 1.897, 13.369], [9.506, 5.06, 7.842], [9.479, 6.054, 10.28], [0.33, 4.582, 17.738], [5.422, 9.258, 8.428], [1.712, 4.614, 7.568], [3.032, 2.526, 6.835], [6.487, 8.022, 6.379], [5.645, 2.652, 6.318], [4.3, 7.048, 9.536], [9.346, 2.083, 6.292], [3.34, 6.514, 8.409], [2.411, 8.58, 6.382], [6.914, 4.845, 7.576], [4.667, 0.127, 10.599], [8.411, 7.38, 8.115], [0.573, 9.489, 10.036], [9.252, 10.036, 11.919], [1.364, 2.533, 10.609], [0.404, 7.352, 8.512], [8.251, 6.157, 5.792], [1.647, 2.975, 7.59], [6.047, 0.08, 6.226], [1.519, 7.89, 15.362], [5.942, 1.275, 8.562], [7.455, 4.489, 11.798], [10.173, 9.781, 5.967], [5.78, 10.436, 9.514], [8.738, 3.546, 5.808], [9.094, 4.422, 12.141], [0.667, 8.96, 8.532], [2.864, 8.493, 18.672], [1.223, 9.978, 12.606], [2.592, 2.484, 11.732], [3.392, 5.531, 19.923], [1.887, 4.363, 23.086], [8.884, 4.357, 23.093], [0.136, 0.222, 22.795], [0.141, 6.947, 24.188], [6.9, 7.976, 20.432], [7.038, 6.365, 18.892], [7.138, 5.472, 22.808], [5.302, 5.139, 19.113], [7.138, 0.223, 22.802], [5.39, 5.803, 24.619], [0.12, 2.944, 22.604], [3.637, 1.694, 24.188], [8.772, 6.756, 20.619], [1.886, 0.554, 24.605], [4.518, 3.494, 18.047], [5.384, 2.991, 24.572], [5.642, 4.206, 20.983], [1.896, 8.247, 24.551], [3.654, 8.196, 22.599], [0.132, 1.695, 24.187], [4.664, 6.243, 17.49], [3.645, 6.949, 24.187], [3.075, 0.738, 18.594], [8.891, 8.244, 24.565], [5.269, 7.604, 13.036], [1.891, 5.807, 24.611], [1.879, 2.993, 24.554], [5.391, 9.608, 23.083], [0.118, 2.558, 20.49], [8.887, 0.549, 24.612], [3.64, 0.223, 22.793], [5.395, 8.245, 24.562], [8.546, 5.111, 19.354], [6.877, 2.638, 20.563], [5.39, 4.358, 23.095], [1.793, 4.853, 18.404], [3.388, 0.711, 20.654], [1.544, 6.915, 20.728], [3.982, 7.968, 17.017], [5.382, 0.548, 24.61], [8.872, 4.025, 21.019], [0.371, 0.86, 19.228], [7.135, 1.695, 24.195], [1.895, 1.763, 21.031], [8.886, 9.608, 23.086], [2.224, 9.528, 20.959], [8.894, 5.801, 24.616], [3.645, 2.944, 22.606], [0.615, 4.062, 16.286], [3.642, 5.471, 22.803], [4.83, 1.57, 17.945], [8.66, 1.586, 20.277], [7.079, 3.77, 18.911], [2.346, 6.855, 16.298], [8.878, 2.992, 24.57], [7.133, 2.942, 22.61], [1.889, 9.613, 23.079], [8.873, 9.42, 20.843], [0.137, 5.469, 22.802], [3.346, 7.676, 20.512], [5.257, 9.624, 17.754], [10.378, 7.874, 20.602], [7.477, 9.003, 18.569], [5.386, 9.397, 20.954], [5.252, 6.898, 20.459], [9.024, 0.061, 18.99], [5.215, 1.573, 20.08], [0.135, 8.194, 22.602], [7.143, 6.949, 24.194], [1.384, 9.984, 18.011], [7.144, 8.193, 22.604], [3.402, 9.057, 12.497], [6.103, 1.928, 14.578], [4.767, 2.07, 14.87], [4.931, 8.274, 15.311], [9.804, 5.875, 17.878], [1.513, 6.195, 13.382], [6.512, 9.923, 18.097], [10.411, 3.584, 14.276], [10.474, 8.713, 18.8], [1.496, 4.247, 20.72], [7.362, 8.251, 12.001], [2.195, 4.902, 19.749], [4.975, 1.883, 11.755], [10.474, 0.054, 14.616], [8.813, 1.832, 14.165], [5.698, 7.77, 14.343], [9.984, 10.362, 17.06], [7.026, 7.392, 14.308], [10.044, 3.579, 18.758], [6.726, 7.247, 12.797], [4.316, 1.573, 16.033], [9.018, 7.855, 16.928], [6.964, 3.1, 12.533], [2.926, 4.654, 16.132], [3.905, 2.915, 14.101], [1.748, 5.062, 14.023], [6.958, 0.732, 18.108]]}, "structure_after_r2SCAN": {"cell_angstrom": [10.5, 10.5, 30.0], "elements": "O O O O O O Si Si Si O O O Si O Si Si Si Si O O O O O Si O O O Si O O Si O O O Si O O O Si O O Si O O O O O Si Si O Si O O O O O Si O O Si O Si O Si Si Si O O Si O O O O Hf Hf O Hf Hf O O Hf O O O Hf O O O O O O O Hf O Hf O O O O O Hf Hf O O O Hf Hf Hf O Hf O Hf O O O Hf O Hf O O O O O Hf O O O O O Hf O O Hf O Hf O O O Hf O O Hf Hf O Ca O B O O B B Ca O O O B Ca Ca O B O O O B O Ca O Ca O O O", "tags": "110011000000110100011000011101011011011011000001000010111000010101010111122221121222212121222121212221222112111121121212212111122212111111112212111111111111111111111111111", "positions_angstrom": [[1.582, 7.396, 13.82], [1.276, 9.281, 15.961], [2.245, 6.961, 6.168], [9.739, 0.756, 5.381], [0.039, 1.326, 10.874], [6.714, 0.487, 12.683], [4.377, 3.445, 6.949], [8.325, 4.834, 6.73], [2.793, 5.748, 7.096], [3.972, 4.904, 6.317], [1.731, 2.239, 9.019], [9.006, 8.667, 5.709], [7.106, 1.823, 13.587], [9.728, 7.968, 14.913], [6.05, 4.673, 8.957], [7.398, 9.746, 11.805], [5.438, 9.182, 6.785], [8.047, 7.608, 6.506], [8.058, 1.578, 7.152], [0.643, 6.05, 12.146], [3.82, 7.954, 10.615], [2.16, 9.079, 7.918], [0.265, 2.458, 6.958], [9.608, 6.411, 8.74], [4.755, 3.789, 8.509], [6.851, 4.177, 10.285], [3.376, 0.4, 13.16], [0.006, 10.256, 11.366], [3.973, 8.956, 6.11], [6.668, 5.867, 12.42], [6.451, 1.424, 7.03], [6.95, 10.036, 10.286], [1.09, 1.788, 14.18], [10.213, 9.863, 7.588], [10.161, 5.098, 11.324], [0.477, 3.902, 10.612], [1.187, 9.284, 5.511], [5.654, 6.214, 9.386], [2.444, 1.683, 13.364], [9.506, 5.06, 7.842], [9.39, 6.043, 10.268], [-0.809, 4.551, 17.7], [5.422, 9.258, 8.428], [1.712, 4.614, 7.568], [3.032, 2.526, 6.835], [6.487, 8.022, 6.379], [5.645, 2.652, 6.318], [4.339, 7.095, 9.485], [9.346, 2.083, 6.292], [3.34, 6.514, 8.409], [2.411, 8.58, 6.382], [6.914, 4.845, 7.576], [4.386, 0.296, 10.434], [8.411, 7.38, 8.115], [0.487, 9.412, 10.053], [8.987, 9.97, 11.862], [1.174, 2.425, 10.565], [0.404, 7.352, 8.512], [8.251, 6.157, 5.792], [1.647, 2.975, 7.59], [6.047, 0.08, 6.226], [0.775, 7.849, 15.217], [5.942, 1.275, 8.562], [7.273, 4.507, 11.874], [10.173, 9.781, 5.967], [5.597, 10.482, 9.51], [8.738, 3.546, 5.808], [8.914, 4.444, 12.182], [0.667, 8.96, 8.532], [1.884, 8.363, 18.658], [0.895, 9.924, 12.621], [2.303, 2.337, 11.751], [2.23, 5.39, 19.979], [0.656, 4.033, 23.011], [7.653, 4.026, 23.018], [-1.096, -0.109, 22.72], [-1.091, 6.616, 24.113], [5.797, 7.668, 20.329], [5.803, 6.106, 18.944], [5.907, 5.142, 22.733], [4.077, 4.893, 19.213], [5.907, -0.108, 22.727], [4.158, 5.472, 24.544], [-1.112, 2.613, 22.529], [2.405, 1.363, 24.112], [7.69, 6.499, 20.455], [0.654, 0.223, 24.53], [3.177, 3.372, 18.08], [4.152, 2.661, 24.497], [4.454, 3.854, 20.935], [0.664, 7.916, 24.476], [2.423, 7.865, 22.524], [-1.1, 1.364, 24.112], [3.526, 6.158, 17.637], [2.414, 6.618, 24.112], [1.938, 0.579, 18.468], [7.659, 7.913, 24.49], [4.907, 7.472, 13.151], [0.66, 5.476, 24.536], [0.647, 2.663, 24.479], [4.159, 9.278, 23.008], [-0.962, 2.375, 20.396], [7.655, 0.218, 24.537], [2.408, -0.108, 22.718], [4.164, 7.914, 24.487], [7.338, 4.856, 19.201], [5.802, 2.354, 20.472], [4.158, 4.027, 23.02], [0.44, 5.136, 18.544], [2.241, 0.352, 20.556], [0.386, 6.449, 20.408], [3.038, 7.899, 17.022], [4.15, 0.218, 24.535], [7.582, 3.77, 20.901], [-0.778, 0.739, 18.995], [5.903, 1.364, 24.12], [0.744, 1.438, 20.906], [7.654, 9.277, 23.01], [0.936, 9.175, 20.906], [7.662, 5.471, 24.541], [2.413, 2.614, 22.531], [-0.23, 3.974, 16.355], [2.411, 5.14, 22.728], [3.68, 1.472, 17.957], [7.623, 1.298, 20.326], [5.863, 3.49, 18.813], [1.381, 6.848, 16.316], [7.646, 2.661, 24.495], [5.901, 2.611, 22.534], [0.657, 9.282, 23.004], [7.658, 9.12, 20.771], [-1.095, 5.139, 22.727], [2.304, 7.431, 20.452], [4.192, 9.655, 17.667], [9.283, 7.616, 20.528], [6.311, 8.747, 18.488], [4.003, 9.104, 20.836], [4.152, 6.618, 20.597], [7.928, -0.207, 19.013], [4.071, 1.303, 19.996], [-1.097, 7.864, 22.527], [5.911, 6.618, 24.119], [0.267, 9.809, 17.91], [5.913, 7.862, 22.529], [2.98, 8.865, 12.474], [5.892, 1.944, 14.646], [4.544, 2.098, 14.868], [4.354, 7.884, 15.478], [8.471, 5.663, 17.611], [1.221, 6.075, 13.422], [5.471, 9.796, 18.074], [10.12, 3.465, 14.266], [9.395, 8.591, 18.826], [0.269, 4.086, 20.751], [7.056, 8.272, 12.295], [0.754, 5.257, 19.965], [4.696, 1.814, 11.865], [10.05, -0.032, 14.52], [8.576, 1.771, 14.133], [5.185, 7.565, 14.504], [9.086, 9.976, 16.824], [6.56, 7.291, 14.539], [8.945, 3.462, 18.685], [6.378, 7.207, 12.963], [4.022, 1.672, 16.03], [8.089, 7.766, 16.383], [6.754, 3.111, 12.57], [1.965, 4.691, 16.569], [3.727, 2.71, 13.876], [1.319, 4.993, 14.166], [6.044, 0.546, 18.206]]}, "run_times": ["melt and quench of 2 cells with the learned potential PET-MAD, 64 runs (171 atoms): 2,069 to 6,524 s each on 4 vCPUs (AMD EPYC, Intel Xeon).", "r²SCAN relaxation, 128 runs (171 atoms): 123 to 849 s each on 16 vCPUs (AMD EPYC, Intel Xeon).", "HSE06 single point, 4 runs (171 atoms): 473 to 707 s each on 16 vCPUs (AMD EPYC)."]}